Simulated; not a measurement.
{"formula": "Zr4Co3Ni", "space_group": "Pmm2", "property": "orbital make-up of the electronic states", "method": {"name": "r²SCAN, with Löwdin's projections of the states", "program": "our DFT code", "known_error": "In our tests on 61 crystals, our DFT code and VASP agreed within 0.05 eV on a centre and 1 point on a share nine times in ten, but another choice of orbitals often changes a share by 10 to 60% of itself, and typically moves a centre by 0.1 eV, or by 0.3 for an early metal's d and 0.7 for a metal's p."}, "notes": ["Our DFT code projects the states on free atoms' orbitals, made orthogonal by Löwdin's method, and our own script averages over energy, so counts and shares are approximate.", "A shell's centre is the mean energy of the middle 80% of its filled states, over all its element's atoms, and its marks are the means around their 10% and 90% points. Its count includes its share of the bonds, so a formally empty shell has one too.", "Energies are from the Fermi level, and states are counted down to −12 eV, or −17 for Zr 4d. A shell may have gaps between its marks, so its centre is a mean and needn't be a level. Weight in a distant band can pull a mark far out, and the centre too.", "Densities of states are of both spins, and are converged to about 5%, except beside narrow peaks and in dips. Those at the Fermi level are averaged over about 0.1 eV, so beside a steep edge they take in its tail.", "The rest of the states lies in shells that aren't named, such as most elements' outer s, or in no orbital, as between the atoms. Most metals' empty p shells aren't projected on, so their neighbours' counts and shares take in part of that weight.", "The remaining notes are on the crystal's structure and ground state.", "r²SCAN puts the magnetic metals Cr, Fe and Co too low in energy beside many of their compounds, so one that has been made can seem unstable, most of all where that element is among its competing phases.", "r²SCAN can give a metal moments that are too large, or that the real one lacks, and can choose the wrong order."], "caution": "The crystal's structure or ground state is in some doubt; see the notes after the results.", "structure": {"cell": {"a": 3.234, "b": 4.196, "c": 9.657}, "sites": [["Zr", "1a", 0, 0, 0], ["Zr", "1b", 0, 0.5, 0.2822], ["Zr", "1c", 0.5, 0, 0.5008], ["Zr", "1d", 0.5, 0.5, 0.776], ["Co", "1a", 0, 0, 0.7284], ["Co", "1b", 0, 0.5, 0.5534], ["Co", "1c", 0.5, 0, 0.2222], ["Ni", "1d", 0.5, 0.5, 0.0578]], "relaxed_in": "r²SCAN", "starting_structure": "a calculated one from the Alexandria database"}, "values": {"filled_shells": {"Zr 4d": {"electrons_per_atom": 3.1, "centre_eV": -2.21, "lower_mark_eV": -3.9, "upper_mark_eV": -0.5}, "Co 3d": {"electrons_per_atom": 7.9, "centre_eV": -1.93, "lower_mark_eV": -3.2, "upper_mark_eV": -0.8}, "Ni 3d": {"electrons_per_atom": 8.8, "centre_eV": -2.24, "lower_mark_eV": -3.3, "upper_mark_eV": -1.1}}, "states_at_the_fermi_level_per_eV_per_atom": 0.77, "mean_states_per_eV_per_atom_in_ranges_from_the_fermi_level": {"−1.5 to 0 eV": 1.26, "−0.3 to 0 eV": 0.7, "0 to 0.3 eV": 0.79, "0 to 1.5 eV": 0.87}, "shares_at_the_fermi_level_percent": {"Zr 4d": 53, "Co 3d": 23, "Ni 3d": 5, "the rest": 19}, "states_at_the_fermi_level_per_eV_per_atom_of_its_element": {"Zr 4d": 0.82, "Co 3d": 0.47, "Ni 3d": 0.31}}, "ground_state": {"method": "r²SCAN", "program": "our DFT code", "energy_above_hull_meV_per_atom": 78, "magnetic_order": "ferrimagnetic", "kind_of_order_is_decided_in_this_method": false}, "notes_on_the_results": {"notes": ["Within 1.5 eV of the Fermi level the density of states, per eV and atom and averaged over about 0.1 eV, is highest (2.08) at the lower end of that range. Within 1.5 eV of the Fermi level it is lowest (0.50) at +0.55 eV.", "The remaining notes are on the crystal's structure and ground state.", "The magnetic order is undecided, since the lowest states are too close to rank with confidence."]}, "run_times": {"this_property": ["Our DFT code, r²SCAN single point with density of states (8 atoms, 396 k-points, 2,240-point k-mesh for the density of states, spin-polarised): 1.7 min on 16 vCPUs (AMD EPYC)."]}}